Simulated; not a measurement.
{"subject": "A step of wet etching: the Si–N bond of Si(OSiH₃)(NH₂)₂–NHSiH₃, attacked in water by F⁻ with NH₄⁺, with 3 further water molecules", "context": "The cluster is a free molecule that stands for one site of silicon oxynitride, with no lattice to hold it. The etchant is met in ammonium fluoride. Clusters and etchants are crossed systematically, so this needn't be a workable etch, and one step's rate isn't a film's etch rate.", "cluster_smiles": "N[Si:1](N)(O[SiH3])[NH:2][SiH3]", "etchant_smiles": "[F-:3].[NH4+]", "numbered_atoms": "1 is the centre, 2 leaves it, and 3 or an atom like it attacks. Protons on N, O, S and halogens are free to move, so the names are of the starting forms.", "total_charge": 0, "method": {"search": "A learned potential (OrbMol-v2), with a correction for the solvent that we fitted to DFT, searched at random for the complexes, intermediates and saddles, with protons passing directly or by way of the other molecules. It kept only paths on which the named etchant breaks the named bond, though a water may bind the centre too, and which leave the cluster's other bonds whole. So an attack by another of the molecules, on another bond or on a capping group may be faster. Most of that search ran on a quicker network that we taught to copy the potential, which then refined the lowest. All structures are closed shells, so no path by way of radicals, or of the solid's own electrons and holes, was searched.", "structures_and_vibrations": "B3LYP-D4 in PySCF, in a C-PCM continuum of water with SMD's radii (but at least 2 Å for metals), then converged the lowest candidates, followed each saddle downhill to both its ends by relaxations in short steps, and gave the vibrations, by differences of its forces. Its basis is def2-SVP on H to F, and def2-TZVP on heavier atoms without the main groups' f functions, with diffuse functions on N, chalcogens and halogens. Every structure, vibration and energy here is from DFT or beyond. ", "energies": "Final energies are single points by PySCF, in the def2-TZVPD basis with density fitting, in SMD's continuum of water at 25 °C, with SMD18's radii for Br and I and at least 2 Å for each metal. Elements past Kr have def2's scalar-relativistic core potentials, and there is no other relativity, no spin–orbit coupling and no counterpoise correction. The second continuum is C-PCM, with 1.2 times the van der Waals radii (1.32 Å for H, and at least 2.4 Å for metals) and no surface tensions. The values in a vacuum are on the same structures. There most ions with two or more negative charges don't bind their last electrons, which only the basis holds in. CCSD(T) is a composite estimate of its basis limit in a vacuum, with ωB97M-V's solvation energy added: Hartree–Fock in quadruple zeta, MP2's correlation extrapolated from triple and quadruple zeta (both by PySCF), and Psi4's DLPNO-CCSD(T) less its local MP2 in triple zeta, with its normal cut-offs, but for a tight one on pairs and looser ones on triples. The bases are jun-cc-pV(n+d)Z for H, B to F and Al to Cl, cc-pwCVnZ for the d block, and aug-cc-pwCVnZ less its highest diffuse shell for the heavier p block, with core potentials from Cu on. The d block's outer cores and the heavier p block's d shells are correlated, and other cores are frozen. On 14 small reactions of ours, the local approximation was 0.014 eV (0.6% of their mean size) from canonical CCSD(T) on average, and at most 0.04 eV (3%), and bound every complex a little too weakly.", "charges_and_bond_orders": "Charges, Wiberg's bond orders (both in intrinsic atomic orbitals) and frontier levels are ωB97M-V's in SMD. Atoms are numbered by their lines in that point's own structure, and angles are in degrees.", "free_energies": "A free energy adds to each method's energy the zero-point and thermal terms of a rigid rotor and harmonic oscillator, with Grimme's free-rotor entropy for soft modes, at 1 mol/L. Each state is the lowest arrangement that was found for it, with no symmetry number or entropy of conformers, so values are for one bond. Changes of conformer and of hydrogen bonds, the moves of protons away from an intermediate's centre or within the reactants' and products' complexes, and a metal's uptake of water are all taken to be fast.", "barriers_and_rates": "The barrier is the largest rise in free energy along the path, from the separate reactants, their complex, or any intermediate that is reached before that rise's top. B3LYP-D4, with estimated thermal terms, judges which minima off the path are so reached. But where such a minimum seemed deep enough to raise the barrier, and its way in lay within about 30 kJ/mol of that top, ωB97M-V at 25 °C settles it for all methods. Every method's barrier is along the path that is lowest by ωB97M-V, which needn't be its own lowest. Rates are Eyring's, with no tunnelling or recrossing. The continuum is that of pure water at 25 °C at every temperature, which is a rough stand-in for a hot or concentrated bath, and its own entropy is counted in the energy. Bringing molecules together costs a gas's entropy here, so a barrier from the separate reactants probably grows too fast with temperature, by roughly 15 kJ/mol in 100 K, and these rates give no reliable activation energy."}, "known_errors": "These calculations missed their check against measurements, in every method. On 31 measured rates of molecules in water, ωB97M-V's barriers are 13 kJ/mol (17%) off on average, which is over a hundredfold in rate. It orders 49 of 53 clearly different pairs of molecules' rates rightly, but its differences are about as far off as the measured ones are large. Against 19 etch rates of Si, Ge and their compounds, each taken as one site's barrier, it's 27 kJ/mol (30%) off, and orders only 16 of 21 clear pairs rightly, so it doesn't predict selectivities. Its 22 activation energies are 30 kJ/mol (51%) too low on average. No molecule tested an oxidation, fluoride's attack on Si, or any bond of Si or Ge but Si–O, and nothing tested HfO₂, ZrO₂, a low-k film or any III–V compound but AlN. For Si–N bonds, ωB97M-V's barriers are 38 kJ/mol (40%) too low on average against six etch rates of silicon nitride, and they wrongly make it faster than silica in dilute HF. In our own tests, three new searches in place of the one, with an earlier and less thorough way of following them up, moved 102 barriers by 4 kJ/mol (6%) on average, 13 of them by over 10, and by at most 26. Converging and vibrating the structures again in a triple-zeta basis on every atom moved 21 smaller cases' barriers by 1.2 kJ/mol (1.4%) on average, and by at most 4. The forces leave out the grid's response. Adding it, on a finer grid, moved 34 structures' free energies by 0.3 kJ/mol on average (0.4% of a typical barrier), and by at most 3.", "separate_reactants": {"about": "The zero of every level is the cluster alone at 1 mol/L, and the etchant together with its waters at 1 mol/L, each in the continuum. That leaves out the coming together of F⁻ and NH₄⁺ from a dilute bath, whose free energy is −6 kJ/mol by ωB97M-V at 1 mol/L, from three waters round each. The etchant's waters are arranged as in a further search, for forms with fewer hydrogen bonds, whose softer vibrations lower the free energy. ", "cluster": {"centre": "Si2", "centre's_charge": 1.8, "centre's_neighbours": [{"atoms": "Si2–N4", "group": "NH(Si), which leaves", "length_ang": 1.722, "bond_order": 0.75, "charge": -1.2, "hydrogen_bonds_accepted": 0}, {"atoms": "Si2–N1", "group": "NH₂", "length_ang": 1.71, "bond_order": 0.82, "charge": -1.06, "hydrogen_bonds_accepted": 0, "angle_from_the_leaving_atom": 120}, {"atoms": "Si2–N3", "group": "NH₂", "length_ang": 1.702, "bond_order": 0.84, "charge": -1.05, "hydrogen_bonds_accepted": 0, "angle_from_the_leaving_atom": 108}, {"atoms": "Si2–O6", "group": "O(Si)", "length_ang": 1.654, "bond_order": 0.67, "charge": -1.02, "hydrogen_bonds_accepted": 0, "angle_from_the_leaving_atom": 101}], "highest_filled_eV": -9.398, "lowest_empty_eV": 0.854}, "etchant_with_its_waters": {"molecules": "F⁻ + NH₄⁺ + 3 H₂O", "highest_filled_eV": -11.274, "imaginary_modes_counted_as_real_per_cm": ["50i", "33i", "23i", "15i"]}}, "mechanism": "associative: the centre takes a new group, and the bond breaks afterwards", "lowest_path_found": [{"point": "the reactants' complex", "molecules": "Si₃H₁₁N₃O + F⁻ + NH₄⁺ + 3 H₂O", "free_energy_at_25_C_kJ_per_mol": {"ωB97M-V": 32.9, "PBE0-D3(BJ)": 21.7, "r²SCAN-D4": 25.1, "LC-ωPBE-D3(BJ)": 33.5, "ωB97M-V in C-PCM": 31.9}, "energy_without_thermal_terms_by_ωB97M-V_kJ_per_mol": -47.2, "centre": "Si2", "centre's_charge": 1.8, "centre's_neighbours": [{"atoms": "Si2–N6", "group": "NH(Si), which leaves", "length_ang": 1.705, "bond_order": 0.8, "charge": -1.21, "hydrogen_bonds_accepted": 0}, {"atoms": "Si2–N1", "group": "NH₂", "length_ang": 1.726, "bond_order": 0.78, "charge": -1.02, "hydrogen_bonds_accepted": 1, "angle_from_the_leaving_atom": 112}, {"atoms": "Si2–N3", "group": "NH₂", "length_ang": 1.726, "bond_order": 0.78, "charge": -1.02, "hydrogen_bonds_accepted": 1, "angle_from_the_leaving_atom": 111}, {"atoms": "Si2–O4", "group": "O(Si)", "length_ang": 1.648, "bond_order": 0.69, "charge": -1.01, "hydrogen_bonds_accepted": 0, "angle_from_the_leaving_atom": 103}], "imaginary_modes_counted_as_real_per_cm": ["14i"]}, {"point": "saddle 1", "what": "Between the two ends of its descents, Si2–F8 forms.", "unstable_mode_per_cm": "100i", "that_mode_mostly_changes": ["Si2–F8"], "free_energy_at_25_C_kJ_per_mol": {"ωB97M-V": 57.4, "PBE0-D3(BJ)": 53.6, "r²SCAN-D4": 50.5, "LC-ωPBE-D3(BJ)": 58.9, "ωB97M-V in C-PCM": 59.4}, "energy_without_thermal_terms_by_ωB97M-V_kJ_per_mol": -31.7, "centre": "Si2", "centre's_charge": 1.78, "centre's_neighbours": [{"atoms": "Si2–N6", "group": "NH(Si), which leaves", "length_ang": 1.719, "bond_order": 0.76, "charge": -1.19, "hydrogen_bonds_accepted": 0}, {"atoms": "Si2–N1", "group": "NH₂", "length_ang": 1.743, "bond_order": 0.74, "charge": -1.0, "hydrogen_bonds_accepted": 1, "angle_from_the_leaving_atom": 116}, {"atoms": "Si2–N3", "group": "NH₂", "length_ang": 1.739, "bond_order": 0.75, "charge": -1.0, "hydrogen_bonds_accepted": 1, "angle_from_the_leaving_atom": 115}, {"atoms": "Si2–O4", "group": "O(Si)", "length_ang": 1.669, "bond_order": 0.66, "charge": -1.01, "hydrogen_bonds_accepted": 0, "angle_from_the_leaving_atom": 100}, {"atoms": "Si2–F8", "group": "F", "length_ang": 2.435, "bond_order": 0.14, "charge": -0.69, "hydrogen_bonds_accepted": 2, "angle_from_the_leaving_atom": 79}]}, {"point": "intermediate 1", "what": "an adduct", "molecules": "Si₃H₁₁N₃OF⁻ + NH₄⁺ + 3 H₂O", "free_energy_at_25_C_kJ_per_mol": {"ωB97M-V": 37.9, "PBE0-D3(BJ)": 32.1, "r²SCAN-D4": 28.7, "LC-ωPBE-D3(BJ)": 41.5, "ωB97M-V in C-PCM": 33.2}, "energy_without_thermal_terms_by_ωB97M-V_kJ_per_mol": -53.6, "centre": "Si2", "centre's_charge": 1.78, "centre's_neighbours": [{"atoms": "Si2–N6", "group": "NH(Si), which leaves", "length_ang": 1.743, "bond_order": 0.74, "charge": -1.18, "hydrogen_bonds_accepted": 0}, {"atoms": "Si2–N1", "group": "NH₂", "length_ang": 1.772, "bond_order": 0.7, "charge": -0.99, "hydrogen_bonds_accepted": 1, "angle_from_the_leaving_atom": 121}, {"atoms": "Si2–N3", "group": "NH₂", "length_ang": 1.774, "bond_order": 0.7, "charge": -0.98, "hydrogen_bonds_accepted": 1, "angle_from_the_leaving_atom": 120}, {"atoms": "Si2–O4", "group": "O(Si)", "length_ang": 1.764, "bond_order": 0.52, "charge": -1.03, "hydrogen_bonds_accepted": 0, "angle_from_the_leaving_atom": 90}, {"atoms": "Si2–F8", "group": "F", "length_ang": 1.792, "bond_order": 0.42, "charge": -0.65, "hydrogen_bonds_accepted": 1, "angle_from_the_leaving_atom": 91}]}, {"point": "saddle 2", "what": "Between the two ends of its descents, H27 moves from N9 to N6.", "unstable_mode_per_cm": "1087i", "that_mode_mostly_changes": ["N9–H27", "N6–H27"], "free_energy_at_25_C_kJ_per_mol": {"ωB97M-V": 57.0, "PBE0-D3(BJ)": 49.4, "r²SCAN-D4": 44.8, "LC-ωPBE-D3(BJ)": 56.6, "ωB97M-V in C-PCM": 57.1}, "energy_without_thermal_terms_by_ωB97M-V_kJ_per_mol": -21.0, "centre": "Si2", "centre's_charge": 1.78, "centre's_neighbours": [{"atoms": "Si2–N6", "group": "NH₂(Si), which leaves", "length_ang": 1.828, "bond_order": 0.57, "charge": -1.05, "hydrogen_bonds_accepted": 0}, {"atoms": "Si2–N1", "group": "NH₂", "length_ang": 1.755, "bond_order": 0.73, "charge": -0.99, "hydrogen_bonds_accepted": 1, "angle_from_the_leaving_atom": 114}, {"atoms": "Si2–N3", "group": "NH₂", "length_ang": 1.719, "bond_order": 0.82, "charge": -1.03, "hydrogen_bonds_accepted": 0, "angle_from_the_leaving_atom": 118}, {"atoms": "Si2–O4", "group": "O(Si)", "length_ang": 1.753, "bond_order": 0.53, "charge": -1.03, "hydrogen_bonds_accepted": 0, "angle_from_the_leaving_atom": 88}, {"atoms": "Si2–F8", "group": "F", "length_ang": 1.776, "bond_order": 0.43, "charge": -0.64, "hydrogen_bonds_accepted": 1, "angle_from_the_leaving_atom": 87}], "other_changing_bonds": [{"atoms": "N6–H27", "length_ang": 1.284, "bond_order": 0.44}, {"atoms": "N9–H27", "length_ang": 1.325, "bond_order": 0.41}]}, {"point": "intermediate 2", "what": "an adduct", "molecules": "Si₃H₁₂N₃OF + NH₃ + 3 H₂O", "free_energy_at_25_C_kJ_per_mol": {"ωB97M-V": 32.6, "PBE0-D3(BJ)": 32.6, "r²SCAN-D4": 31.1, "LC-ωPBE-D3(BJ)": 37.4, "ωB97M-V in C-PCM": 34.6}, "energy_without_thermal_terms_by_ωB97M-V_kJ_per_mol": -54.2, "centre": "Si2", "centre's_charge": 1.8, "centre's_neighbours": [{"atoms": "Si2–N6", "group": "NH₂(Si), which leaves", "length_ang": 2.026, "bond_order": 0.4, "charge": -0.95, "hydrogen_bonds_accepted": 0}, {"atoms": "Si2–N1", "group": "NH₂", "length_ang": 1.74, "bond_order": 0.75, "charge": -1.0, "hydrogen_bonds_accepted": 1, "angle_from_the_leaving_atom": 89}, {"atoms": "Si2–N3", "group": "NH₂", "length_ang": 1.742, "bond_order": 0.76, "charge": -1.01, "hydrogen_bonds_accepted": 1, "angle_from_the_leaving_atom": 89}, {"atoms": "Si2–O4", "group": "O(Si)", "length_ang": 1.672, "bond_order": 0.66, "charge": -1.01, "hydrogen_bonds_accepted": 0, "angle_from_the_leaving_atom": 86}, {"atoms": "Si2–F8", "group": "F", "length_ang": 1.716, "bond_order": 0.49, "charge": -0.64, "hydrogen_bonds_accepted": 0, "angle_from_the_leaving_atom": 178}], "imaginary_modes_counted_as_real_per_cm": ["71i"]}, {"point": "saddle 3", "what": "Between the two ends of its descents, Si2–N6 breaks.", "unstable_mode_per_cm": "135i", "that_mode_mostly_changes": ["Si2–N6"], "free_energy_at_25_C_kJ_per_mol": {"ωB97M-V": 40.5, "PBE0-D3(BJ)": 42.3, "r²SCAN-D4": 41.2, "LC-ωPBE-D3(BJ)": 49.4, "ωB97M-V in C-PCM": 42.5}, "energy_without_thermal_terms_by_ωB97M-V_kJ_per_mol": -40.1, "centre": "Si2", "centre's_charge": 1.85, "centre's_neighbours": [{"atoms": "Si2–N6", "group": "NH₂(Si), which leaves", "length_ang": 2.508, "bond_order": 0.18, "charge": -0.99, "hydrogen_bonds_accepted": 0}, {"atoms": "Si2–N1", "group": "NH₂", "length_ang": 1.72, "bond_order": 0.79, "charge": -1.0, "hydrogen_bonds_accepted": 1, "angle_from_the_leaving_atom": 82}, {"atoms": "Si2–N3", "group": "NH₂", "length_ang": 1.726, "bond_order": 0.78, "charge": -1.01, "hydrogen_bonds_accepted": 1, "angle_from_the_leaving_atom": 81}, {"atoms": "Si2–O4", "group": "O(Si)", "length_ang": 1.639, "bond_order": 0.71, "charge": -1.01, "hydrogen_bonds_accepted": 0, "angle_from_the_leaving_atom": 83}, {"atoms": "Si2–F8", "group": "F", "length_ang": 1.658, "bond_order": 0.56, "charge": -0.62, "hydrogen_bonds_accepted": 0, "angle_from_the_leaving_atom": 177}]}, {"point": "the products' complex", "molecules": "Si₂H₉N₂O₂F + SiH₅N + NH₃ + 2 H₂O", "free_energy_at_25_C_kJ_per_mol": {"ωB97M-V": -29.2, "PBE0-D3(BJ)": -25.1, "r²SCAN-D4": -34.1, "LC-ωPBE-D3(BJ)": -21.7, "ωB97M-V in C-PCM": -30.7}, "energy_without_thermal_terms_by_ωB97M-V_kJ_per_mol": -112.4, "centre": "Si2", "centre's_charge": 1.83, "centre's_neighbours": [{"atoms": "Si2–N6", "group": "NH₂(Si), which leaves", "length_ang": 4.011, "bond_order": 0, "charge": -1.01, "hydrogen_bonds_accepted": 1}, {"atoms": "Si2–N1", "group": "NH₃", "length_ang": 1.986, "bond_order": 0.41, "charge": -0.76, "hydrogen_bonds_accepted": 0}, {"atoms": "Si2–N3", "group": "NH₂", "length_ang": 1.712, "bond_order": 0.83, "charge": -1.05, "hydrogen_bonds_accepted": 0}, {"atoms": "Si2–O4", "group": "O(Si)", "length_ang": 1.689, "bond_order": 0.63, "charge": -1.01, "hydrogen_bonds_accepted": 1}, {"atoms": "Si2–F8", "group": "F", "length_ang": 1.717, "bond_order": 0.49, "charge": -0.64, "hydrogen_bonds_accepted": 0}, {"atoms": "Si2–O12", "group": "OH", "length_ang": 1.663, "bond_order": 0.71, "charge": -0.9, "hydrogen_bonds_accepted": 2}], "imaginary_modes_counted_as_real_per_cm": ["51i"]}], "barrier": {"at_25_C_kJ_per_mol": {"ωB97M-V": 57.4, "PBE0-D3(BJ)": 53.6, "r²SCAN-D4": 50.5, "LC-ωPBE-D3(BJ)": 58.9, "ωB97M-V in C-PCM": 60.7}, "range_over_the_methods_kJ_per_mol": 10.2, "that_range_as_percent_of_ωB97M-V's_barrier": 18, "by_ωB97M-V_it_runs": "from the separate reactants to saddle 1", "its_parts_by_ωB97M-V_kJ_per_mol": {"energy_in_a_vacuum": -92.8, "the_continuum": 61.1, "zero_point_energy": 18.5, "thermal_enthalpy": -8.9, "minus_T_times_entropy": 79.5}, "the_same_rise_by_the_structures'_B3LYP-D4_kJ_per_mol": 62.1}, "rates": [{"celsius": 25, "barrier_by_ωB97M-V_kJ_per_mol": 57.4, "log10_of_the_rate_per_second_with_1_mol_per_L_of_etchant_with_its_parts_together": {"ωB97M-V": 2.7, "PBE0-D3(BJ)": 3.4, "r²SCAN-D4": 3.9, "LC-ωPBE-D3(BJ)": 2.5, "ωB97M-V in C-PCM": 2.2}}, {"celsius": 80, "barrier_by_ωB97M-V_kJ_per_mol": 71.1, "log10_of_the_rate_per_second_with_1_mol_per_L_of_etchant_with_its_parts_together": {"ωB97M-V": 2.3, "PBE0-D3(BJ)": 2.9, "r²SCAN-D4": 3.4, "LC-ωPBE-D3(BJ)": 2.1, "ωB97M-V in C-PCM": 2.1}}], "other_minima": [{"point": "intermediate 3", "what": "an adduct", "molecules": "Si₃H₁₂N₃OF + NH₃ + 3 H₂O", "free_energy_at_25_C_kJ_per_mol": {"ωB97M-V": 0.7, "PBE0-D3(BJ)": 0.0, "r²SCAN-D4": -2.8, "LC-ωPBE-D3(BJ)": 5.5, "ωB97M-V in C-PCM": -3.7}, "energy_without_thermal_terms_by_ωB97M-V_kJ_per_mol": -84.6, "centre": "Si2", "centre's_charge": 1.79, "centre's_neighbours": [{"atoms": "Si2–N6", "group": "NH(Si), which leaves", "length_ang": 1.737, "bond_order": 0.75, "charge": -1.18, "hydrogen_bonds_accepted": 0}, {"atoms": "Si2–N1", "group": "NH₃", "length_ang": 1.96, "bond_order": 0.45, "charge": -0.78, "hydrogen_bonds_accepted": 0, "angle_from_the_leaving_atom": 91}, {"atoms": "Si2–N3", "group": "NH₂", "length_ang": 1.748, "bond_order": 0.74, "charge": -1.0, "hydrogen_bonds_accepted": 1, "angle_from_the_leaving_atom": 125}, {"atoms": "Si2–O4", "group": "O(Si)", "length_ang": 1.677, "bond_order": 0.66, "charge": -1.02, "hydrogen_bonds_accepted": 0, "angle_from_the_leaving_atom": 118}, {"atoms": "Si2–F8", "group": "F", "length_ang": 1.738, "bond_order": 0.46, "charge": -0.63, "hydrogen_bonds_accepted": 0, "angle_from_the_leaving_atom": 90}]}], "ways_into_side_wells": [{"from": "the reactants' complex", "to": "intermediate 3", "point": "saddle 4", "what": "Between the two ends of its descents, Si2–F8 forms.", "unstable_mode_per_cm": "90i", "that_mode_mostly_changes": ["Si2–F8"], "free_energy_at_25_C_kJ_per_mol": {"ωB97M-V": 62.6, "PBE0-D3(BJ)": 58.1, "r²SCAN-D4": 57.5, "LC-ωPBE-D3(BJ)": 63.4, "ωB97M-V in C-PCM": 66.8}, "energy_without_thermal_terms_by_ωB97M-V_kJ_per_mol": -13.4, "centre": "Si2", "centre's_charge": 1.82, "centre's_neighbours": [{"atoms": "Si2–N6", "group": "NH(Si), which leaves", "length_ang": 1.696, "bond_order": 0.82, "charge": -1.18, "hydrogen_bonds_accepted": 0}, {"atoms": "Si2–N1", "group": "NH₃", "length_ang": 1.819, "bond_order": 0.57, "charge": -0.8, "hydrogen_bonds_accepted": 0, "angle_from_the_leaving_atom": 110}, {"atoms": "Si2–N3", "group": "NH₂", "length_ang": 1.712, "bond_order": 0.81, "charge": -1.01, "hydrogen_bonds_accepted": 1, "angle_from_the_leaving_atom": 125}, {"atoms": "Si2–O4", "group": "O(Si)", "length_ang": 1.639, "bond_order": 0.71, "charge": -1.01, "hydrogen_bonds_accepted": 0, "angle_from_the_leaving_atom": 103}, {"atoms": "Si2–F8", "group": "F", "length_ang": 2.563, "bond_order": 0.11, "charge": -0.71, "hydrogen_bonds_accepted": 2, "angle_from_the_leaving_atom": 81}]}, {"from": "intermediate 3", "to": "an adduct", "point": "saddle 5", "what": "Between the two ends of its descents, Si2–O12 forms, H20 moves from O12 to O11 and H26 moves from O11 to N3.", "unstable_mode_per_cm": "52i", "that_mode_mostly_changes": ["Si2–O12"], "free_energy_at_25_C_kJ_per_mol": {"ωB97M-V": 73.3, "PBE0-D3(BJ)": 68.0, "r²SCAN-D4": 62.0, "LC-ωPBE-D3(BJ)": 73.5, "ωB97M-V in C-PCM": 69.1}, "energy_without_thermal_terms_by_ωB97M-V_kJ_per_mol": -5.5, "centre": "Si2", "centre's_charge": 1.85, "centre's_neighbours": [{"atoms": "Si2–N6", "group": "NH(Si), which leaves", "length_ang": 1.715, "bond_order": 0.76, "charge": -1.2, "hydrogen_bonds_accepted": 0}, {"atoms": "Si2–N1", "group": "NH₃", "length_ang": 1.896, "bond_order": 0.51, "charge": -0.77, "hydrogen_bonds_accepted": 0, "angle_from_the_leaving_atom": 105}, {"atoms": "Si2–N3", "group": "NH₃", "length_ang": 1.89, "bond_order": 0.52, "charge": -0.78, "hydrogen_bonds_accepted": 0, "angle_from_the_leaving_atom": 106}, {"atoms": "Si2–O4", "group": "O(Si)", "length_ang": 1.681, "bond_order": 0.64, "charge": -1.02, "hydrogen_bonds_accepted": 0, "angle_from_the_leaving_atom": 102}, {"atoms": "Si2–F8", "group": "F", "length_ang": 1.68, "bond_order": 0.54, "charge": -0.62, "hydrogen_bonds_accepted": 0, "angle_from_the_leaving_atom": 103}, {"atoms": "Si2–O12", "group": "OH₂", "length_ang": 3.161, "bond_order": 0.04, "charge": -0.85, "hydrogen_bonds_accepted": 1, "angle_from_the_leaving_atom": 171}], "other_changing_bonds": [{"atoms": "N3–H26", "length_ang": 1.077, "bond_order": 0.71}]}, {"from": "intermediate 1", "to": "intermediate 3", "point": "saddle 6", "what": "Between the two ends of its descents, H27 moves from N9 to N1.", "unstable_mode_per_cm": "1078i", "that_mode_mostly_changes": ["N1–H27", "N9–H27"], "free_energy_at_25_C_kJ_per_mol": {"ωB97M-V": 40.5, "PBE0-D3(BJ)": 30.4, "r²SCAN-D4": 25.6, "LC-ωPBE-D3(BJ)": 41.7, "ωB97M-V in C-PCM": 36.2}, "energy_without_thermal_terms_by_ωB97M-V_kJ_per_mol": -42.6, "centre": "Si2", "centre's_charge": 1.8, "centre's_neighbours": [{"atoms": "Si2–N6", "group": "NH(Si), which leaves", "length_ang": 1.735, "bond_order": 0.76, "charge": -1.18, "hydrogen_bonds_accepted": 0}, {"atoms": "Si2–N1", "group": "NH₂", "length_ang": 1.815, "bond_order": 0.61, "charge": -0.89, "hydrogen_bonds_accepted": 1, "angle_from_the_leaving_atom": 118}, {"atoms": "Si2–N3", "group": "NH₂", "length_ang": 1.761, "bond_order": 0.73, "charge": -0.99, "hydrogen_bonds_accepted": 1, "angle_from_the_leaving_atom": 124}, {"atoms": "Si2–O4", "group": "O(Si)", "length_ang": 1.753, "bond_order": 0.53, "charge": -1.03, "hydrogen_bonds_accepted": 0, "angle_from_the_leaving_atom": 91}, {"atoms": "Si2–F8", "group": "F", "length_ang": 1.778, "bond_order": 0.43, "charge": -0.64, "hydrogen_bonds_accepted": 1, "angle_from_the_leaving_atom": 91}], "other_changing_bonds": [{"atoms": "N1–H27", "length_ang": 1.316, "bond_order": 0.42}, {"atoms": "N9–H27", "length_ang": 1.289, "bond_order": 0.45}]}, {"from": "intermediate 3", "to": "an adduct", "point": "saddle 7", "what": "Between the two ends of its descents, H31 moves from O11 to O12 and H33 moves from O12 to N3.", "unstable_mode_per_cm": "864i", "that_mode_mostly_changes": ["O11–H31", "O12–H31"], "free_energy_at_25_C_kJ_per_mol": {"ωB97M-V": 52.3, "PBE0-D3(BJ)": 42.2, "r²SCAN-D4": 34.1, "LC-ωPBE-D3(BJ)": 53.5, "ωB97M-V in C-PCM": 48.1}, "energy_without_thermal_terms_by_ωB97M-V_kJ_per_mol": -28.0, "centre": "Si2", "centre's_charge": 1.83, "centre's_neighbours": [{"atoms": "Si2–N6", "group": "NH(Si), which leaves", "length_ang": 1.715, "bond_order": 0.82, "charge": -1.17, "hydrogen_bonds_accepted": 0}, {"atoms": "Si2–N1", "group": "NH₃", "length_ang": 1.935, "bond_order": 0.47, "charge": -0.79, "hydrogen_bonds_accepted": 0, "angle_from_the_leaving_atom": 92}, {"atoms": "Si2–N3", "group": "NH₃", "length_ang": 1.838, "bond_order": 0.56, "charge": -0.82, "hydrogen_bonds_accepted": 0, "angle_from_the_leaving_atom": 120}, {"atoms": "Si2–O4", "group": "O(Si)", "length_ang": 1.658, "bond_order": 0.7, "charge": -1.01, "hydrogen_bonds_accepted": 0, "angle_from_the_leaving_atom": 126}, {"atoms": "Si2–F8", "group": "F", "length_ang": 1.722, "bond_order": 0.48, "charge": -0.62, "hydrogen_bonds_accepted": 0, "angle_from_the_leaving_atom": 91}], "other_changing_bonds": [{"atoms": "N3–H33", "length_ang": 1.076, "bond_order": 0.71}, {"atoms": "O11–H31", "length_ang": 1.241, "bond_order": 0.41}, {"atoms": "O12–H31", "length_ang": 1.191, "bond_order": 0.46}]}, {"from": "an adduct", "to": "an adduct", "point": "saddle 8", "what": "Between the two ends of its descents, Si2–O12 forms and H20 moves from O12 to O11.", "unstable_mode_per_cm": "70i", "that_mode_mostly_changes": ["Si2–O12"], "free_energy_at_25_C_kJ_per_mol": {"ωB97M-V": 75.7, "PBE0-D3(BJ)": 74.5, "r²SCAN-D4": 67.3, "LC-ωPBE-D3(BJ)": 78.8, "ωB97M-V in C-PCM": 74.8}, "energy_without_thermal_terms_by_ωB97M-V_kJ_per_mol": -11.1, "centre": "Si2", "centre's_charge": 1.84, "centre's_neighbours": [{"atoms": "Si2–N6", "group": "NH(Si), which leaves", "length_ang": 1.716, "bond_order": 0.76, "charge": -1.2, "hydrogen_bonds_accepted": 0}, {"atoms": "Si2–N1", "group": "NH₃", "length_ang": 1.927, "bond_order": 0.48, "charge": -0.75, "hydrogen_bonds_accepted": 0, "angle_from_the_leaving_atom": 103}, {"atoms": "Si2–N3", "group": "NH₃", "length_ang": 1.873, "bond_order": 0.55, "charge": -0.79, "hydrogen_bonds_accepted": 0, "angle_from_the_leaving_atom": 105}, {"atoms": "Si2–O4", "group": "O(Si)", "length_ang": 1.673, "bond_order": 0.64, "charge": -1.02, "hydrogen_bonds_accepted": 0, "angle_from_the_leaving_atom": 102}, {"atoms": "Si2–F8", "group": "F", "length_ang": 1.687, "bond_order": 0.54, "charge": -0.61, "hydrogen_bonds_accepted": 1, "angle_from_the_leaving_atom": 102}, {"atoms": "Si2–O12", "group": "OH₂", "length_ang": 3.018, "bond_order": 0.05, "charge": -0.84, "hydrogen_bonds_accepted": 0, "angle_from_the_leaving_atom": 172}], "other_changing_bonds": [{"atoms": "O11–H20", "length_ang": 1.549, "bond_order": 0.2}, {"atoms": "O12–H20", "length_ang": 1.023, "bond_order": 0.66}]}], "net_reaction": {"about": "That bond's reaction with the neutral reagent, between separate molecules in the continuum with no explicit water, each at 1 mol/L but for water, which is pure. Against eight measured equilibria, ωB97M-V's net reactions are 28 kJ/mol (109%) too favourable for the four in which HF replaces a borate's OH, and 6 (47%) off on average for the rest. Against the NBS tables (Wagman et al., J. Phys. Chem. Ref. Data 11, Suppl. 2, 1982), ωB97M-V in SMD hydrates a lone HF 14 kJ/mol (43%) too weakly, and a water 4 kJ/mol (16%) too strongly, which by itself makes the side with HF too high.", "smiles": "F + N[Si](N)(N[SiH3])O[SiH3] >> N[SiH3] + N[Si](N)(F)O[SiH3]", "free_energy_at_25_C_kJ_per_mol": {"ωB97M-V": -80.5, "PBE0-D3(BJ)": -75.7, "r²SCAN-D4": -84.8, "LC-ωPBE-D3(BJ)": -74.9, "CCSD(T)": -79.5, "ωB97M-V in C-PCM": -81.0}, "energy_without_thermal_terms_by_ωB97M-V_kJ_per_mol": -72.7}, "other_saddles_or_held_points": {"about": "These are the structures' own B3LYP-D4 energies, with no thermal terms, above the reactants' complex. None is on the paths above.", "list": [{"between": ["an adduct", "an adduct"], "is_a_saddle": true, "energy_kJ_per_mol": 2.3, "changing_bonds_ang": ["N–H 1.19", "O–H 1.35"]}, {"between": ["an adduct", "an adduct"], "is_a_saddle": true, "energy_kJ_per_mol": 25.6, "changing_bonds_ang": ["O–H 1.22", "O–H 1.20"]}, {"between": ["the products' complex", "an adduct"], "is_a_saddle": true, "energy_kJ_per_mol": 26.1, "changing_bonds_ang": ["Si–N 2.48"]}, {"between": ["an adduct", "an adduct"], "is_a_saddle": true, "energy_kJ_per_mol": 28.9, "changing_bonds_ang": ["N–H 1.26", "O–H 1.25"]}, {"between": ["the products' complex", "an adduct"], "is_a_saddle": true, "energy_kJ_per_mol": 34.0, "changing_bonds_ang": ["Si–N 2.61"]}]}, "starts_in_the_search": 9406, "series": ["Si–NHSiH₃, with NH₂ or OSiH₃ on the centre, in which what changes is the number of OSiH₃ groups on the centre", "Si(OSiH₃)(NH₂)₂–NHSiH₃ with each etchant"], "structures_ang": {"the separate cluster": ["N -0.035 -0.396 -2.389", "Si -0.227 -0.539 -0.695", "N -1.629 -1.474 -0.460", "N 1.040 -1.217 0.255", "Si 2.023 -0.392 1.412", "O -0.251 1.017 -0.133", "Si -1.161 2.187 0.565", "H -0.049 -1.234 -2.967", "H 0.623 0.284 -2.763", "H -2.465 -1.341 -1.025", "H -1.845 -1.887 0.443", "H 1.264 -2.199 0.098", "H 1.221 0.198 2.516", "H 2.969 -1.380 1.990", "H 2.813 0.718 0.814", "H -0.248 3.176 1.188", "H -2.047 1.609 1.606", "H -1.997 2.869 -0.455"], "the reactants' complex": ["N 0.253 -0.114 1.997", "Si -0.616 0.843 0.852", "N 0.524 2.014 0.297", "O -1.975 1.523 1.490", "Si -2.871 1.874 2.818", "N -1.223 -0.090 -0.440", "Si -2.876 -0.295 -0.897", "F 0.844 -1.537 -1.878", "N 2.352 0.625 -1.541", "O -0.654 -2.779 -3.604", "O 4.138 -0.706 0.313", "O 1.784 -2.060 0.541", "H -0.300 -0.755 2.568", "H 0.916 0.371 2.604", "H 1.101 2.470 1.006", "H 0.154 2.733 -0.326", "H -4.304 1.815 2.447", "H -2.596 0.894 3.899", "H -2.545 3.238 3.303", "H -0.533 -0.619 -0.993", "H -3.707 -0.859 0.200", "H -2.913 -1.237 -2.044", "H -3.519 0.978 -1.315", "H 1.777 -0.214 -1.824", "H 1.761 1.214 -0.906", "H 3.176 0.286 -1.010", "H 2.648 1.165 -2.359", "H -1.564 -2.543 -3.371", "H -0.092 -2.298 -2.937", "H 3.340 -1.285 0.439", "H 4.829 -1.294 -0.027", "H 1.420 -1.956 -0.376", "H 1.272 -1.401 1.073"], "saddle 1": ["N -1.847 0.751 -0.282", "Si -0.170 0.854 0.186", "N 0.227 1.636 1.687", "O 0.430 1.936 -0.934", "Si 0.211 2.960 -2.183", "N 0.795 -0.518 -0.190", "Si 1.842 -0.682 -1.547", "F -1.032 -0.759 1.793", "N -1.698 -2.783 0.292", "O -2.173 -1.304 -2.110", "O 1.028 -1.562 3.248", "O 2.686 0.679 2.573", "H -2.465 0.390 0.443", "H -2.247 1.614 -0.653", "H 0.244 2.656 1.638", "H -0.337 1.348 2.485", "H 0.507 4.350 -1.753", "H 1.128 2.596 -3.291", "H -1.190 2.899 -2.676", "H 0.801 -1.281 0.481", "H 1.129 -0.450 -2.831", "H 3.006 0.245 -1.529", "H 2.365 -2.073 -1.545", "H -1.446 -1.984 0.957", "H -2.533 -3.277 0.623", "H -1.879 -2.383 -0.655", "H -0.922 -3.449 0.237", "H -1.416 -1.316 -2.716", "H -2.032 -0.495 -1.533", "H 1.689 -0.862 3.064", "H 0.235 -1.275 2.727", "H 1.843 1.074 2.203", "H 3.219 0.464 1.792"], "intermediate 1": ["N 1.429 -0.363 -0.853", "Si 0.403 -1.155 0.356", "N -1.188 -0.455 0.713", "O 1.165 -0.260 1.671", "Si 1.285 1.233 2.282", "N 0.890 -2.659 1.090", "Si 1.752 -2.803 2.569", "F -0.369 -2.045 -0.994", "N 0.510 2.094 -1.796", "O -3.038 1.281 -2.576", "O -1.818 1.995 -0.249", "O -1.199 -0.733 -3.252", "H 1.558 -0.888 -1.718", "H 2.348 -0.095 -0.501", "H -1.973 -0.991 0.346", "H -1.351 -0.304 1.708", "H 2.342 1.259 3.328", "H 1.643 2.239 1.241", "H 0.011 1.686 2.911", "H 0.636 -3.521 0.614", "H 3.114 -2.204 2.559", "H 1.937 -4.264 2.815", "H 1.043 -2.265 3.761", "H -0.354 2.301 -1.253", "H 0.289 2.048 -2.795", "H 1.211 2.824 -1.639", "H 0.880 1.139 -1.452", "H -2.709 1.588 -1.695", "H -3.926 0.933 -2.409", "H -2.173 2.529 0.476", "H -1.561 1.092 0.148", "H -0.930 -1.179 -2.422", "H -1.856 -0.055 -2.983"], "saddle 2": ["N -1.816 -1.190 0.643", "Si -0.072 -1.082 0.479", "N 1.110 -2.222 0.989", "O -0.081 -1.676 -1.171", "Si -0.413 -2.944 -2.121", "N 0.508 0.527 -0.165", "Si 0.353 0.849 -1.899", "F -0.018 -0.364 2.102", "N 3.000 0.715 0.579", "O 0.210 2.240 2.941", "O -2.930 1.272 -0.024", "O -1.313 3.298 0.838", "H -2.180 -1.269 1.591", "H 3.077 0.470 1.569", "H 1.497 -2.934 0.380", "H 1.462 -2.271 1.939", "H 0.537 -4.069 -1.893", "H -0.308 -2.530 -3.544", "H -1.790 -3.463 -1.885", "H 0.114 1.303 0.377", "H 0.610 2.310 -2.040", "H 1.404 0.140 -2.658", "H -0.992 0.588 -2.451", "H -2.303 -1.850 0.039", "H 0.168 1.287 2.719", "H 3.608 0.081 0.053", "H 1.742 0.614 0.178", "H -0.305 2.663 2.218", "H -2.519 0.378 0.181", "H -3.037 1.281 -0.987", "H 3.361 1.666 0.462", "H -1.885 2.570 0.481", "H -0.798 3.612 0.079"], "intermediate 2": ["N -0.514 0.699 0.894", "Si -0.140 1.097 -0.758", "N 1.360 1.862 -1.203", "O -1.208 0.549 -1.923", "Si -2.580 1.120 -2.621", "N 0.764 -0.704 -0.966", "Si -0.314 -2.128 -1.148", "F -0.933 2.612 -0.616", "N 0.555 -1.864 2.988", "O 2.598 -1.022 1.277", "O -3.170 -0.209 1.248", "O 2.829 1.794 1.227", "H -2.230 0.062 1.067", "H -0.669 1.501 1.502", "H 2.343 1.884 0.362", "H 2.032 1.383 -1.798", "H -3.618 1.442 -1.612", "H -2.307 2.330 -3.436", "H -3.094 0.050 -3.512", "H 1.341 -0.652 -1.814", "H -1.495 -1.972 -0.282", "H 0.455 -3.322 -0.721", "H -0.684 -2.259 -2.570", "H 0.913 -2.638 3.554", "H -0.254 -2.228 2.479", "H 0.195 -1.168 3.646", "H 1.298 2.839 -1.484", "H 2.716 -0.051 1.376", "H 1.884 -1.283 1.925", "H 0.056 0.017 1.389", "H -3.309 -0.984 0.684", "H 1.449 -0.851 -0.194", "H 3.731 2.094 1.041"], "saddle 3": ["N -0.609 0.678 1.136", "Si -0.492 1.489 -0.376", "N 1.006 2.098 -0.978", "O -1.645 1.053 -1.456", "Si -2.056 1.042 -3.045", "N 0.546 -0.684 -1.076", "Si -0.497 -2.095 -1.112", "F -1.115 2.941 0.127", "N 0.744 -1.958 2.904", "O 2.649 -1.034 1.064", "O -3.198 -0.455 1.485", "O 2.815 1.779 1.189", "H -2.291 -0.086 1.324", "H -0.625 1.302 1.943", "H 2.215 1.950 0.416", "H 1.511 1.594 -1.703", "H -2.282 2.429 -3.525", "H -0.976 0.424 -3.853", "H -3.303 0.257 -3.194", "H 0.935 -0.485 -2.001", "H -1.103 -2.269 0.227", "H 0.240 -3.338 -1.462", "H -1.552 -1.878 -2.127", "H 1.170 -2.708 3.454", "H -0.077 -2.362 2.448", "H 0.396 -1.270 3.576", "H 1.008 3.095 -1.195", "H 2.743 -0.064 1.183", "H 1.976 -1.326 1.740", "H 0.014 -0.100 1.335", "H -3.177 -1.332 1.074", "H 1.348 -0.805 -0.435", "H 3.681 2.119 0.916"], "the products' complex": ["N 1.186 1.884 -0.951", "Si -0.456 1.507 0.100", "N -0.558 3.176 0.467", "O -1.125 0.899 -1.327", "Si -2.693 0.527 -1.687", "N 1.343 -2.008 -0.607", "Si 0.110 -3.177 -0.250", "F -1.893 1.177 0.980", "N -0.623 -1.162 2.860", "O 3.098 0.582 1.608", "O 0.623 -0.663 -3.004", "O 0.458 0.416 0.959", "H 1.938 2.273 -0.374", "H 1.019 2.546 -1.714", "H 0.098 3.888 0.164", "H -1.305 3.552 1.042", "H -3.592 1.681 -1.439", "H -2.723 0.199 -3.134", "H -3.178 -0.648 -0.926", "H 1.283 -1.148 -0.049", "H 0.189 -3.783 1.108", "H 0.208 -4.276 -1.242", "H -1.201 -2.497 -0.374", "H 0.027 -1.889 3.166", "H 2.308 -2.342 -0.618", "H -1.469 -1.639 2.540", "H -0.885 -0.631 3.694", "H 2.134 0.550 1.391", "H 3.201 1.378 2.150", "H 1.561 1.034 -1.381", "H 0.940 -1.202 -2.235", "H -0.001 -0.146 1.669", "H -0.020 -0.060 -2.584"], "intermediate 3": ["N -1.210 0.985 -0.338", "Si -0.058 -0.434 0.371", "N 1.335 0.583 0.086", "O -0.848 -0.228 1.835", "Si -0.639 -0.841 3.342", "N -0.702 -1.583 -0.761", "Si -0.404 -3.285 -0.762", "F 0.966 -1.668 1.041", "N 1.225 -0.458 -3.270", "O -0.322 1.787 -3.043", "O -0.916 3.321 1.534", "O 1.566 2.345 2.235", "H -0.988 1.266 -1.311", "H -2.195 0.708 -0.320", "H 1.289 1.278 -0.657", "H 2.231 0.102 0.034", "H -1.646 -0.196 4.222", "H 0.714 -0.536 3.874", "H -0.853 -2.310 3.380", "H -1.433 -1.276 -1.401", "H -0.751 -3.957 0.517", "H 1.005 -3.632 -1.084", "H -1.264 -3.872 -1.825", "H 1.196 -0.994 -4.139", "H 0.835 -1.051 -2.532", "H 2.211 -0.308 -3.045", "H -1.140 1.830 0.253", "H 0.253 0.974 -3.203", "H -0.991 1.767 -3.743", "H -0.048 3.009 1.891", "H -1.547 3.179 2.256", "H 1.599 1.836 3.058", "H 1.527 1.660 1.506"], "saddle 4": ["N -0.682 -0.929 -0.508", "Si 0.464 0.210 0.327", "N 1.986 -0.547 0.529", "O -0.184 0.283 1.831", "Si -0.825 -0.400 3.176", "N 0.245 1.787 -0.256", "Si -0.538 3.093 0.574", "F 1.302 -0.121 -2.071", "N -3.250 0.154 -0.223", "O 1.421 2.150 -3.253", "O 1.727 -3.370 0.372", "O 1.781 -2.696 -2.427", "H -0.668 -1.882 -0.125", "H -0.411 -0.989 -1.498", "H 2.468 -0.338 1.404", "H 2.628 -0.474 -0.258", "H 0.262 -0.846 4.081", "H -1.660 0.613 3.862", "H -1.661 -1.567 2.799", "H -3.315 1.049 -0.715", "H -1.942 2.769 0.932", "H -0.533 4.256 -0.347", "H 0.163 3.474 1.827", "H -4.025 -0.423 -0.559", "H 0.610 2.002 -1.185", "H -3.436 0.352 0.763", "H -1.691 -0.561 -0.437", "H 1.432 1.234 -2.849", "H 2.325 2.480 -3.150", "H 1.793 -2.392 0.527", "H 0.845 -3.612 0.692", "H 1.741 -3.034 -1.509", "H 1.627 -1.722 -2.327"], "saddle 5": ["N -0.681 -1.508 0.902", "Si -0.087 0.260 0.559", "N 1.226 1.422 -0.147", "O -0.747 0.173 -0.984", "Si -1.001 -0.550 -2.422", "N -1.220 1.263 1.366", "Si -2.657 1.931 0.681", "F 1.050 -0.060 1.754", "N -0.869 -1.979 3.760", "O 2.241 1.898 -3.569", "O 2.912 0.097 -1.782", "O 1.710 -1.969 -0.780", "H -0.025 -2.163 0.459", "H -0.725 -1.723 1.933", "H 0.794 2.128 -0.750", "H 0.048 -2.114 4.192", "H 0.214 -0.506 -3.268", "H -1.404 -1.968 -2.235", "H -2.098 0.172 -3.114", "H 2.237 -1.196 -1.185", "H -3.340 2.710 1.744", "H -3.595 0.886 0.190", "H -2.379 2.839 -0.463", "H -1.268 -1.139 4.187", "H 2.518 1.201 -2.887", "H 1.949 0.911 -0.759", "H -1.040 1.477 2.345", "H 1.399 2.239 -3.235", "H -1.451 -2.764 4.062", "H -1.607 -1.694 0.507", "H 3.839 0.171 -1.513", "H 1.743 1.918 0.584", "H 2.314 -2.363 -0.133"], "saddle 6": ["N 1.328 -0.335 -0.876", "Si 0.321 -1.146 0.398", "N -1.249 -0.445 0.781", "O 1.131 -0.227 1.652", "Si 1.248 1.245 2.317", "N 0.909 -2.629 1.079", "Si 1.875 -2.753 2.498", "F -0.464 -2.033 -0.927", "N 0.562 1.992 -1.758", "O -2.835 1.391 -2.662", "O -1.909 2.039 -0.181", "O -1.245 -0.829 -3.278", "H 1.423 -0.900 -1.722", "H 2.273 -0.145 -0.534", "H -2.052 -0.971 0.438", "H -1.393 -0.246 1.771", "H 2.329 1.239 3.337", "H 1.572 2.286 1.302", "H -0.017 1.654 2.989", "H 0.658 -3.497 0.611", "H 3.207 -2.098 2.397", "H 2.129 -4.207 2.714", "H 1.224 -2.246 3.736", "H -0.272 2.305 -1.245", "H 0.334 1.951 -2.754", "H 1.305 2.684 -1.630", "H 0.918 0.836 -1.312", "H -2.587 1.659 -1.742", "H -3.772 1.150 -2.612", "H -2.493 2.444 0.477", "H -1.648 1.139 0.193", "H -0.998 -1.245 -2.428", "H -1.812 -0.063 -3.034"], "saddle 7": ["N -1.309 0.215 -0.404", "Si -0.168 -1.197 0.266", "N 1.273 -0.196 -0.282", "O -0.718 -0.831 1.786", "Si -0.299 -1.259 3.321", "N -0.856 -2.352 -0.799", "Si -0.395 -4.016 -0.970", "F 0.933 -2.372 0.876", "N 0.227 3.510 -1.804", "O 0.516 0.994 -2.771", "O -0.740 2.596 0.928", "O 1.556 1.935 1.362", "H -1.195 0.395 -1.407", "H -2.295 -0.016 -0.254", "H 1.136 0.217 -1.230", "H 2.136 -0.746 -0.303", "H -1.163 -0.478 4.238", "H 1.121 -0.929 3.594", "H -0.524 -2.705 3.558", "H -1.617 -2.056 -1.408", "H 1.014 -4.183 -1.410", "H -1.277 -4.593 -2.018", "H -0.581 -4.803 0.275", "H -0.410 4.120 -2.321", "H 1.102 4.029 -1.695", "H -0.168 3.381 -0.864", "H -1.140 1.128 0.102", "H 0.435 1.963 -2.478", "H 1.120 0.997 -3.527", "H -1.225 2.701 1.758", "H 0.426 2.279 1.213", "H 1.641 1.641 2.280", "H 1.442 0.630 0.387"], "saddle 8": ["N -0.830 -2.065 1.365", "Si -0.183 -0.298 0.949", "N 1.002 0.855 0.069", "O -1.172 -0.338 -0.398", "Si -1.431 -0.647 -1.977", "N -1.081 0.698 2.019", "Si -2.654 1.352 1.736", "F 1.136 -0.753 1.898", "N -0.447 2.826 -1.549", "O 3.951 -0.771 0.995", "O 2.843 -0.549 -1.389", "O 1.142 -2.374 -0.795", "H -0.402 -2.734 0.715", "H -0.605 -2.370 2.317", "H 0.486 1.568 -0.502", "H -1.428 2.848 -1.261", "H -0.232 -0.344 -2.796", "H -1.808 -2.069 -2.179", "H -2.554 0.209 -2.435", "H 1.840 -1.699 -1.120", "H -2.691 2.306 0.598", "H -3.063 2.077 2.966", "H -3.663 0.298 1.452", "H -0.090 3.777 -1.438", "H 3.637 -0.679 0.044", "H 1.683 0.369 -0.584", "H -0.670 0.890 2.932", "H 3.120 -0.803 1.497", "H -0.441 2.630 -2.553", "H -1.845 -2.132 1.245", "H 3.211 -0.423 -2.273", "H 1.584 1.364 0.739", "H 1.657 -3.019 -0.289"]}, "run_times": ["search by a learned potential (OrbMol-v2) plus a model of solvation (33 atoms): 972 s on 32 vCPUs (AMD EPYC).", "convergence of saddles, with the descents to their ends, by B3LYP-D4 in C-PCM water, in PySCF, 13 runs (33 atoms): 599 to 1,273 s each on 16 vCPUs (AMD EPYC, Intel Xeon).", "relaxation of the lowest candidates by B3LYP-D4 in C-PCM water, in PySCF, 6 runs (33 atoms): 202 to 653 s each on 16 vCPUs (AMD EPYC, Intel Xeon).", "vibrations by B3LYP-D4 in C-PCM water, in PySCF, 13 runs (33 atoms): 680 to 1,679 s each on 32 vCPUs (AMD EPYC, Intel Xeon).", "def2-TZVPD single points in PySCF, in four functionals in SMD water, and in ωB97M-V also in C-PCM and a vacuum, 16 runs (33 atoms): 574 to 1,324 s each on 8 vCPUs (AMD EPYC, Intel Xeon).", "search by a learned potential (OrbMol-v2) plus a model of solvation, 4 runs (13 to 18 atoms): 86 to 397 s each on 16 vCPUs (AMD EPYC).", "relaxation of the lowest candidates by B3LYP-D4 in C-PCM water, in PySCF (18 atoms): 219 s on 8 vCPUs (AMD EPYC).", "vibrations by B3LYP-D4 in C-PCM water, in PySCF (18 atoms): 297 s on 16 vCPUs (AMD EPYC).", "relaxation of the lowest candidates by B3LYP-D4 in C-PCM water, in PySCF, 8 runs (2 to 15 atoms): 12 to 224 s each on 4 vCPUs (AMD EPYC, Intel Xeon).", "vibrations by B3LYP-D4 in C-PCM water, in PySCF, 4 runs (2 to 15 atoms): 7 to 357 s each on 4 vCPUs (AMD EPYC).", "search by a learned potential (OrbMol-v2) plus a model of solvation, 2 runs (2 to 7 atoms): 11 to 22 s each on 4 vCPUs (AMD EPYC).", "def2-TZVPD single points in PySCF, in four functionals in SMD water, and in ωB97M-V also in C-PCM and a vacuum, 5 runs (2 to 18 atoms): 11 to 250 s each on 4 vCPUs (AMD EPYC, Intel Xeon)."]}